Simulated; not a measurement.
{"formula": "Y5Mo2O12", "space_group": "Pmn2_1", "property": "band gap and magnetic moments under pressure", "method": {"name": "r²SCAN+U (U = 2.7 eV on Mo), from cells of slightly less and more volume with the shape and atoms relaxed, at 0 K", "program": "dft", "known_error": "In our tests of r²SCAN on nine mostly stiff crystals without moments, the gap's dE/d ln V was on average 1.0 eV from the measured one and its dE/dP 7 meV per GPa, though a soft crystal's error per GPa can be many times that, and those tests say nothing of a magnet's slopes."}, "notes": ["The remaining notes are on the crystal's structure and ground state.", "The gap in r²SCAN+U may be too narrow, but a U on Mo or W can also open a gap in a crystal that is really a metal.", "r²SCAN+U can choose the wrong magnetic order, or give one to a crystal that really has none.", "With a U, an order of the d orbitals can distort a crystal far more than it really does."], "caution": "The crystal's structure or ground state is in some doubt; see the notes after the results.", "values": {"gap_slope_with_pressure_meV_per_GPa": -12.2, "gap_slope_with_log_volume_eV": 1.96, "least_direct_gap_slope_with_log_volume_eV": 1.64, "log_moment_slope_with_log_volume": 4.73, "hydrostatic_bulk_modulus_GPa": 160}, "structure": {"cell": {"a": 11.67, "b": 7.472, "c": 5.772}, "sites": [["Y", "2a", 0, 0.1232, 0], ["Y", "4b", 0.1876, 0.3544, 0.4943], ["Y", "4b", 0.1947, 0.8887, 0.5014], ["Mo", "2a", 0, 0.621, 0.7604], ["Mo", "2a", 0, 0.6279, 0.209], ["O", "2a", 0, 0.4242, 0.9853], ["O", "2a", 0, 0.4377, 0.4829], ["O", "2a", 0, 0.8044, 0.4912], ["O", "2a", 0, 0.8278, 0.9914], ["O", "4b", 0.1531, 0.1207, 0.2496], ["O", "4b", 0.1565, 0.1249, 0.7465], ["O", "4b", 0.1591, 0.6253, 0.2508], ["O", "4b", 0.1685, 0.6265, 0.732]], "relaxed_in": "r²SCAN+U (U = 2.7 eV on Mo)", "starting_structure": "a calculated one from the Open Quantum Materials Database"}, "ground_state": {"method": "r²SCAN+U", "program": "dft", "energy_above_hull_meV_per_atom": 0, "band_gap_eV": 1.44, "magnetic_order": "antiferromagnetic"}, "notes_on_the_results": {"notes": ["With 2% less and more volume (steps of 0.02 in ln V), and the shape and atoms relaxed, in the same magnetic order, the pressure changes by +3.36 and −3.04 GPa, which is a bulk modulus of 160 GPa. Each 1% of volume changes a by 0.30%, b by 0.27% and c by 0.43%.", "The r²SCAN+U gap changes by −39 meV when squeezed and by +39 meV when stretched, so dE/d ln V is 1.96 eV and dE/dP is −12.2 meV per GPa.", "The least direct gap changes by −33 meV when squeezed and by +32 meV when stretched, so its dE/d ln V is 1.64 eV and its dE/dP is −10.3 meV per GPa.", "The integral of the spin density's size, which is 0.11 μB per atom, changes by −9.34% when squeezed and by +9.56% when stretched, so d ln m/d ln V is 4.73.", "The remaining notes are on the crystal's structure and ground state.", "The crystal's relaxation began in space group Pmmn with 38 atoms in the primitive cell, and didn't keep that symmetry.", "A U works against bonds between atoms of Mo or W, and favours moments in their place: in our tests with r²SCAN, it removed the pairs of MoO₂'s measured structure, and took the real La₂Mo₂O₇ from 9 to 67 meV per atom above the hull. Here such atoms have moments and lie near enough to bond, so those moments, the structure and any gap may be false."]}, "run_times": {"this_property": ["r²SCAN+U relaxation in a fixed cell, 8 runs (38 atoms, 80 k-points, spin-polarised): from 3.9 min (4 steps) to 6.9 min (9 steps) on 16 vCPUs (AMD EPYC), summing to 42 min.", "r²SCAN+U single point with band energies, 3 runs (38 atoms, 80 k-points, bands at 43 k-points, spin-polarised): 92 s to 2.0 min each on 16 vCPUs (AMD EPYC), summing to 5.1 min.", "Together these used 13 vCPU-hours."]}}